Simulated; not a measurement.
{"formula": "La6P5F", "space_group": "C2/m", "property": "surface energy and work function", "of": {"face": "(1 0 -1)", "termination": "La6P5F, with La6P5F at 2.97 Å beneath it as cut"}, "method": {"name": "r²SCAN+rVV10 on a slab", "program": "dft", "known_error": "In our r²SCAN tests, work functions were 0.2 eV too low on average and up to 0.7 (37 faces of 16 crystals), and five elements' mean surface energies within 21% of measurement; compounds' are untested."}, "notes": ["The surface stress is rough: in our test on one face of a metal, it went from 0.8 to 1.9 N/m with the mesh and the thickness.", "The cut breaks 9.4 La–P (2.95 to 2.98 Å) and 1.9 La–F (3.00 Å) bonds per nm², for the two new faces together.", "The slab is bare and stoichiometric. A learned potential (PET-OMat) chose its cut and starting positions, from which r²SCAN+rVV10 relaxed it, with its middle held. A reconstruction may have been missed, and no other thickness was tried."], "values": {"surface_energy_J_per_m2": 0.82, "work_function_eV": 2.8, "tensile_surface_stress_averaged_over_directions_N_per_m": 0.7, "outer_atoms_move_out_from_slab_middle_A": {"La": {"least": -0.26, "greatest": -0.05}, "P": 0.03, "F": -0.33}}, "structure": {"cell": {"a": 7.28, "b": 12.608, "c": 7.281, "beta": 109.53}, "sites": [["La", "4i", 0.2482, 0, 0.7528], ["La", "8j", 0.2491, 0.1675, 0.2496], ["P", "2a", 0, 0, 0], ["P", "4g", 0, 0.3319, 0], ["P", "4h", 0, 0.1665, 0.5], ["F", "2d", 0, 0.5, 0.5]], "relaxed_in": "r²SCAN+rVV10", "starting_structure": "a calculated one from the Alexandria database", "slab": {"atoms": 48, "thickness_A": 11.9, "surface_cell": {"a": 8.4, "b": 12.61, "gamma": 90.0}}}, "ground_state": {"method": "r²SCAN+rVV10", "program": "dft", "energy_above_hull_meV_per_atom": 6, "magnetic_order": "none"}, "run_times": {"this_property": ["The learned potential PET-OMat, first guess at the structure, which DFT may not use (12 atoms): 11 s on 4 vCPUs (AMD EPYC).", "The learned potential PET-OMat, screening and relaxations of candidate slabs, 3 runs (at most 112 atoms): from 75 s (1 face) to 5.7 min (17 faces) on 16 vCPUs (AMD EPYC), summing to 8.4 min.", "r²SCAN+rVV10 relaxation in a fixed cell, 3 runs (48 atoms, cell with vacuum): from 94 s (15 k-points, 6 steps) to 3.5 min (16 k-points, 7 steps) on 16 vCPUs (Intel Xeon), summing to 6.7 min.", "r²SCAN+rVV10 single point, 6 runs: from 76 s (48 atoms, 35 k-points, cell with vacuum) to 4.0 min (48 atoms, 40 k-points, cell with vacuum) on 16 vCPUs (Intel Xeon), summing to 14 min.", "Together these used 7.9 vCPU-hours.", "These runs were for 3 cuts of its faces together."]}}